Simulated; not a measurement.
{"formula": "Ba3InSb2O9", "space_group": "P-3m1", "property": "plasma frequency and Fermi velocity", "method": {"name": "r²SCAN", "program": "The DFT code and BoltzTraP2 26.3.1", "known_error": "In our tests on 28 metals, its plasma frequencies missed the measured ones by 13% in the median and were mostly too high, most of all in the magnets Fe and FeSn, at 1.7 and 2.6 times the measured."}, "notes": ["BoltzTraP2 interpolated the bands from 101 irreducible k-points. The sums over the Fermi surface are at 300 K, without spin–orbit coupling. The plasma frequency is Drude's, unscreened. All electrons are taken to have one mean free path λ, which isn't calculated. Correlations that make electrons heavier are left out."], "caution": "The crystal's structure or ground state is in some doubt; see the notes after the results.", "structure": {"cell": {"a": 5.911, "c": 7.238}, "sites": [["Ba", "1a", 0, 0, 0], ["Ba", "2d", "1/3", "2/3", 0.3352], ["In", "1b", 0, 0, 0.5], ["Sb", "2d", "1/3", "2/3", 0.8307], ["O", "3e", 0.5, 0, 0], ["O", "6i", 0.1718, 0.8282, 0.6745]], "relaxed_in": "r²SCAN", "starting_structure": "a calculated one from the Alexandria database"}, "values": {"plasma_frequency_eV": 2.87, "rms_fermi_velocity_1e5_m_per_s": 9.68, "resistivity_times_mean_free_path_1e-16_ohm_m2": 57.8, "lowest_plasma_frequency_eV": 1.73, "highest_plasma_frequency_eV": 3.29, "resistivity_times_mean_free_path_along_best_axis_1e-16_ohm_m2": 43.9, "resistivity_times_mean_free_path_along_worst_axis_1e-16_ohm_m2": 158}, "ground_state": {"method": "r²SCAN", "program": "dft", "energy_above_hull_meV_per_atom": 33, "magnetic_order": "none"}, "notes_on_the_results": {"notes": ["The plasma frequency is 3.29 eV in the ab plane and 1.73 along c, with a root mean square of 2.87. On their own k-mesh, these sums have 0.049 states per eV and atom at the Fermi level.", "The resistivity times λ is 43.9 × 10⁻¹⁶ Ω m² in the ab plane and 158 along c, with a harmonic mean of 57.8.", "The remaining notes are on the crystal's structure and ground state.", "By the formula's charges, its Sb has a partly filled s shell, so in the real crystal those ions may split into two valences and open a gap. In our tests BaBiO₃, SrBiO₃ and BiO₂ were metals with one Bi site, but had gaps in lower forms with two."]}, "run_times": {"this_property": ["r²SCAN single point with band energies, 3 runs (15 atoms, 288 k-points): from 8 s (bands at 55 k-points) to 19 s (bands at 320 k-points) on 16 vCPUs (AMD EPYC), summing to 39 s.", "BoltzTraP2, band interpolation and Boltzmann transport, 2 runs (15 atoms, 2 bands): 4 s (55 irreducible k-points) and 4 s (101 irreducible k-points) on 4 vCPUs (AMD EPYC).", "Together these used 11 vCPU-minutes."]}}